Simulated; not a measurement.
{"formula": "Na2CaMnF6", "space_group": "R3", "property": "magnetocrystalline anisotropy and orbital moments", "method": {"name": "r²SCAN with spin–orbit coupling, in the projected form, by second variation", "program": "dft", "known_error": "On insulators with first-row d³ or high-spin d⁵ ions in our tests, it missed the measured anisotropy by up to 0.35 meV per magnetic atom. On eight of those in the DFT code, second variation missed by up to 0.13 meV, which was half of that crystal's measured value, and gave the wrong sign for one with a tiny anisotropy. r²SCAN has no unique form for spins that can tilt. On 60 random magnets with small cells, in the DFT code but with older PAW data and coarser k-meshes, the spin–orbit part in its multicollinear form, which we trust less, differed from the projected form's by a median of 21%, and had the other sign for 6. In the projected form, second variation came within 10% of self-consistent runs for 56 of the 58 of those that had both."}, "notes": ["These values belong to the calculated collinear order, which may well not be the real one, and another order would have others.", "The anisotropy is for 0 K, and includes the dipolar energy. We haven't tested the orbital moments against measurements.", "An element's sites are numbered as they come in the structure.", "The remaining notes are on the crystal's structure and ground state.", "In our tests on five chlorides and bromides, the gap in r²SCAN with a U was up to 1.5 eV too narrow. We have tested no fluoride, whose gap may be several eV too narrow.", "r²SCAN+U can choose the wrong magnetic order, or give one to a crystal that really has none."], "caution": "Some of these results are doubtful; see the notes after them.", "structure": {"cell": {"a": 5.67, "c": 14.85}, "sites": [["Na", "3a", 0, 0, 0], ["Na", "3a", 0, 0, 0.4981], ["Ca", "3a", 0, 0, 0.2119], ["Mn", "3a", 0, 0, 0.7095], ["F", "9b", 0.0477, 0.3476, 0.7775], ["F", "9b", 0.0542, 0.6836, 0.2812]], "relaxed_in": "r²SCAN+U (U = 1.7 eV on Mn)", "starting_structure": "a calculated one from the Alexandria database"}, "values": {"anisotropy_constant_MJ_per_m3": -0.0029, "anisotropy_energy_meV_per_magnetic_atom": -0.0025, "easy_plane_at_right_angles_to": "c", "direction_is_clear_of_the_known_error": false, "spin_magnetisation_T": 0.42, "orbital_moments_μB": {"spins along c": {"Mn": 0.002}, "spins along a": {"Mn": 0.002}}}, "ground_state": {"method": "r²SCAN+U", "program": "dft", "energy_above_hull_meV_per_atom": 34, "magnetic_order": "ferromagnetic", "kind_of_order_is_decided_in_this_method": false}, "notes_on_the_results": {"notes": ["Spin–orbit coupling is added to the collinear state by second variation. In r²SCAN the spin moments within atomic spheres are Mn 4.25, F1 0.03 μB. This calculation leaves out the U, so its moments and gap differ from the ground state's. Without spin–orbit coupling, and on a rough k-mesh, the gap is about 3.4 eV.", "The spins come out lying in the plane at right angles to c. Along c they cost 0.0025 meV per magnetic atom more, so K = −0.0029 MJ/m³. K is less than semilocal functionals usually miss by in an insulator, so which direction is easier isn't settled.", "In meV per magnetic atom, the energy along a less that along c is made of +0.0010 from spin–orbit coupling in second variation and −0.0034 from the dipolar fields between the atoms (without a sample's shape). Half the change in each element's spin–orbit energy is Na +0.0000, Ca −0.0001, Mn −0.0003, F +0.0013. That splits what two elements cause together equally between them, and would add up to the first part if second order were exact.", "Orbital moments are means over a site's atoms, projected on orthogonalised (Löwdin) atomic orbitals, in second variation, and positive where parallel to the atom's spin.", "The anisotropy field 2|K|/M would be 0.0171 T, but no field, magnetic hardness or energy product is given as a value, since K's sign isn't settled.", "The dipolar part is summed over the spin density of the run without spin–orbit coupling. It leaves out each atom's field on itself, taking an atom to be all the points that lie nearest to it. With touching spheres as the atoms, it would be −0.0015 meV per magnetic atom, in place of −0.0034.", "In its projected form, r²SCAN sees the spin density only along the direction that is being tested, so a tilt of the spins away from that direction has no exchange field.", "The finest k-mesh has 512 points, with a smearing of 0.05 eV. The directions are compared by their free energies at that smearing. The PAW data and the cutoff, of 627 eV, are the defaults of the DFT code.", "The remaining notes are on the crystal's structure and ground state.", "The magnetic order is undecided, since the lowest states are too close to rank with confidence.", "The gap depends on the order: in r²SCAN+U and on the same k-points, another state, with opposed spins and no net moment, has a gap that is 0.21 eV wider."]}, "run_times": {"this_property": ["r²SCAN single point (10 atoms, 4×4×4 k-mesh, spin-polarised): 15 s on 4 vCPUs (Intel Xeon).", "NumPy and SciPy, dipolar sum over the spin density: 8 s on 4 vCPUs (Intel Xeon).", "r²SCAN single point with force-theorem magnetic anisotropy, continued from the converged state (10 atoms, 4×4×4 k-mesh, 8×8×8 k-mesh for the non-self-consistent bands, spin-polarised): 1.7 min on 4 vCPUs (Intel Xeon).", "Together these used 8.3 vCPU-minutes."]}}